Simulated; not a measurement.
{"formula": "Cs3AlSb2", "space_group": "Ibam", "property": "band gap", "method": {"name": "HSE06, without phonons or spin–orbit coupling, but for the values that name the coupling", "program": "dft", "known_error": "In our tests on 150 semiconductors to which it gave 1 to 4 eV, HSE06 missed the measured gap by 0.3 eV on average, and was up to about 1 eV too narrow in ionic ones."}, "notes": ["The change that spin–orbit coupling makes to the gap is from HSE06 made self-consistent with it."], "structure": {"cell": {"a": 8.883, "b": 16.055, "c": 7.36}, "sites": [["Cs", "4a", 0, 0, 0.25], ["Cs", "8j", 0.2209, 0.3279, 0], ["Al", "4b", 0.5, 0, 0.25], ["Sb", "8j", 0.1678, 0.5887, 0]], "relaxed_in": "r²SCAN+rVV10", "starting_structure": "a calculated one from the Open Quantum Materials Database"}, "values": {"band_gap_eV": 1.23, "gap_type": "direct", "valence_top_at": "Γ", "conduction_bottom_at": "Γ", "least_direct_gap_eV": 1.23, "band_gap_with_spin_orbit_eV": 1.22, "least_direct_gap_with_spin_orbit_eV": 1.22}, "ground_state": {"method": "r²SCAN+rVV10", "program": "dft", "energy_above_hull_meV_per_atom": 17, "band_gap_eV": 0.9, "band_gap_with_spin_orbit_eV": 0.9, "magnetic_order": "none"}, "run_times": {"this_property": ["HSE06 single point with band energies (12 atoms, 32 k-points, bands at 5 k-points): 39 s on 32 vCPUs (Intel Xeon).", "HSE06 single point with band energies (12 atoms, 9 k-points, bands at 1 k-point): 9 s on 16 vCPUs (Intel Xeon).", "HSE06+SOC single point with band energies (12 atoms, 9 k-points, bands at 1 k-point): 77 s on 32 vCPUs (Intel Xeon).", "Together these used 64 vCPU-minutes."]}}